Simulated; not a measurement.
{"formula": "Rb2Pb2S3", "space_group": "C2/c", "property": "band gap", "method": {"name": "HSE06, without phonons or spin–orbit coupling, but for the values that name the coupling", "program": "dft", "known_error": "In our tests on 150 semiconductors to which it gave 1 to 4 eV, HSE06 missed the measured gap by 0.3 eV on average, and was up to about 1 eV too narrow in ionic ones."}, "notes": ["HSE06's band edges were sought on its k-mesh, at points where the ground state's bands lie at or near their edges, and where its own levels pointed to a narrower gap. So a place that symmetry doesn't fix is usually taken from those bands, and is only rough.", "The change that spin–orbit coupling makes to the gap is from HSE06 made self-consistent with it.", "In our tests on 16 gaps under 4 eV, HSE06 with the coupling was 0.2 eV narrower than measured on average, and it can be 1 eV narrower in an ionic crystal.", "Coordinates of k are in the reciprocal axes of the conventional cell."], "values": {"band_gap_eV": 2.32, "gap_type": "indirect", "valence_top_at": "Γ", "conduction_bottom_at": "zone-boundary point k = (0, 1, 0)", "least_direct_gap_eV": 2.67, "least_direct_gap_at": "near k = (0, 0.87, 0)", "band_gap_with_spin_orbit_eV": 2.26, "least_direct_gap_with_spin_orbit_eV": 2.58}, "structure": {"cell": {"a": 11.861, "b": 10.932, "c": 7.557, "beta": 114.23}, "sites": [["Rb", "8f", 0.0874, 0.1856, 0.0363], ["Pb", "8f", 0.1618, 0.4204, 0.4801], ["S", "4e", 0, 0.5808, 0.25], ["S", "8f", 0.2041, 0.0767, 0.7515]], "relaxed_in": "r²SCAN+rVV10", "starting_structure": "a calculated one from the Open Quantum Materials Database"}, "ground_state": {"method": "r²SCAN+rVV10", "program": "dft", "energy_above_hull_meV_per_atom": 0, "band_gap_eV": 1.91, "band_gap_with_spin_orbit_eV": 1.84, "magnetic_order": "none"}, "run_times": {"this_property": ["HSE06 single point with band energies, 2 runs (14 atoms): 10 s (12 k-points, bands at 1 k-point) and 23 s (3×3×3 k-mesh, bands at 8 k-points) on 16 vCPUs (AMD EPYC).", "HSE06+SOC single point with band energies (14 atoms, 12 k-points, bands at 1 k-point): 90 s on 32 vCPUs (Intel Xeon).", "Together these used 57 vCPU-minutes."]}}